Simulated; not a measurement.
{"formula": "As2Se3", "space_group": "P2_1/c", "property": "self-trapping of a carrier as a small polaron", "of": {"carrier": "electron"}, "method": {"name": "r²SCAN+rVV10 supercell at one k-point, searched from several distortions in PBEsol, with the carrier's self-interaction avoided by taking its energy from an orbital of the distorted, neutral cell and its forces from a run with a twentieth of it, and corrected for the cell's size", "program": "VASP 6.6.1, with our DFT code for the permittivities, and pydefect 0.10.1 for the correction", "known_error": "In 34 cases in oxides and halides, of which only three were free holes, it agreed with measurement on whether a carrier traps itself."}, "notes": ["The remaining notes are on the crystal's structure and ground state.", "The gap in r²SCAN+rVV10 is typically 20 to 30% too narrow, by our tests."], "values": {"trapping_energy_eV": null}, "structure": {"cell": {"a": 4.327, "b": 10.001, "c": 12.799, "beta": 109.23}, "sites": [["As", "4e", 0.1074, 0.1756, 0.4892], ["As", "4e", 0.374, 0.1972, 0.7646], ["Se", "4e", 0.1291, 0.6195, 0.5972], ["Se", "4e", 0.3164, 0.0914, 0.3468], ["Se", "4e", 0.4409, 0.7022, 0.3782]], "relaxed_in": "r²SCAN+rVV10", "starting_structure": "a measured one from the Crystallography Open Database"}, "ground_state": {"method": "r²SCAN+rVV10", "program": "our DFT code", "energy_above_hull_meV_per_atom": 0, "magnetic_order": "none"}, "notes_on_the_results": {"notes": ["The supercell has 60 atoms, and its images lie 10.0 Å apart. In that cell, at one mean-value k-point, away from Γ, VASP relaxed three starting distortions with PBEsol, in which none gave a state that counts as trapped, and then the likeliest of them with r²SCAN+rVV10. In r²SCAN+rVV10, at that k-point, the undistorted cell's lowest empty orbital is 55% on Se and 45% on As, counting only what lies within spheres about the atoms, which would miss much of it if it is s-like. The electron's level is the energy of the lowest empty orbital of the distorted, neutral cell.", "Self-trapping energy: not settled, since the electron keeps mostly to one part of the cell, but no two atoms hold a fifth of its orbital, which is the least that counts as localised here.", "No starting structure that finished left the electron localised."]}, "run_times": {"this_property": ["Our DFT code, r²SCAN single point (20 atoms, 20 k-points): 11 s on 4 vCPUs (AMD EPYC).", "Our DFT code, r²SCAN single point (20 atoms, 84 k-points): 28 s on 16 vCPUs (Intel Xeon).", "Our DFT code, r²SCAN single point with band energies, 3 runs (20 atoms, 20 k-points): from 14 s (bands at 30 k-points) to 19 s (bands at 61 k-points) on 16 vCPUs, summing to 50 s.", "Our DFT code, r²SCAN DFPT Γ-point phonons, permittivity and Born charges with their ground state (20 atoms, 45 k-points, 140-point k-mesh for the density and further k-points of its own for the field's response): 4.2 min on 16 vCPUs (AMD EPYC)."]}}